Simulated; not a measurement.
{"formula": "Ge3N4", "space_group": "P31c", "property": "vacancy", "of": {"defect": "N vacancy", "site": ["N", "6c", 0.0032, 0.6835, 0.0428], "charge": 0}, "method": {"name": "r²SCAN supercell, relaxed in a fixed cell", "program": "dft", "known_error": "In 25 pure metals the vacancy's energy was 0.3 eV from the measured one on average and up to 1.1 eV off, and five vacancies other than O's in compounds with a gap were 0.2 to 1.1 eV too low; no alloy or metallic compound was checked, and of magnetic compounds only two oxides, whose O vacancies were 0.3 and 0.9 eV too high."}, "notes": ["It is in a supercell of 84 atoms that repeats every 10.1 Å.", "In the compound the chemical potential of N is at most its element's, and wherever it is lower, the vacancy costs less by as much.", "Only the neutral defect was calculated, though in a crystal with a gap a charged one may cost less.", "An element's sites are numbered in the order in which the structure lists them.", "The remaining notes are on the crystal's structure and ground state.", "The gap in r²SCAN is typically 20 to 30% too narrow, by our tests."], "values": {"formation_energy_with_its_atom_put_in_its_element_eV": 3.1, "the_same_with_no_atom_moved_eV": 3.6, "element_as": "N₂ molecules", "change_of_net_moment_muB": 1.0}, "structure": {"cell": {"a": 8.215, "c": 5.94}, "sites": [["Ge", "6c", 0.0823, 0.5115, 0], ["Ge", "6c", 0.0859, 0.8326, 0.2963], ["N", "2a", 0, 0, 0.2972], ["N", "2b", "1/3", "2/3", 0.9391], ["N", "6c", 0.0032, 0.6835, 0.0428], ["N", "6c", 0.0447, 0.3884, 0.2722]], "relaxed_in": "r²SCAN", "starting_structure": "a calculated one from the Materials Project"}, "ground_state": {"method": "r²SCAN", "program": "dft", "energy_above_hull_meV_per_atom": 0, "magnetic_order": "none"}, "notes_on_the_results": {"notes": ["Of the sites that DFT relaxed, the cheapest is N3.", "Relaxing moves the nearest atoms: 3 Ge by between 0.17 Å inwards and 0.02 Å outwards. The only distance that shortens by 0.4 Å or more, to under 3.6 Å, is Ge–Ge, from 3.13 to 2.71 Å.", "The crystal's gap in r²SCAN is 2.77 eV, and the vacancy leaves 1.0 electrons in it, about 1.2 eV above the valence band, and 1.0 empty states in it, about 2.2 eV above the valence band. Further empty levels lie down to about 0.3 eV under the conduction band.", "A learned potential (PET-OMat) gave DFT its first guesses. It also pushed the atoms around this vacancy to look for other minima, and the lowest that it reached in that way led DFT to the same energy as another starting structure. Also relaxed: N4, 0.09 eV higher (its largest move is Ge's 0.26 Å and its highest filled level lies about 1.1 eV above the valence band); N1, 0.15 eV higher (its largest move is N's 0.12 Å and its highest filled level lies about 1.5 eV above the valence band); N2, 0.31 eV higher (its largest move is Ge's 0.08 Å and its highest filled level lies about 2.0 eV above the valence band)."]}, "run_times": {"this_property": ["The learned potential PET-OMat, relaxations of a supercell with a vacancy (83 atoms, 4 defect positions): 80 s on 16 vCPUs (AMD EPYC).", "r²SCAN relaxation in a fixed cell, 11 runs (2×2×2 k-mesh): from 23 s (83 atoms, 5 steps) to 2.0 min (83 atoms, spin-polarised, 8 steps) on 16 vCPUs (AMD EPYC), summing to 12 min.", "r²SCAN single point, 18 runs (83 atoms, spin-polarised): from 27 s (2×2×2 k-mesh) to 2.9 min (3×3×3 k-mesh) on 16 vCPUs, summing to 19 min.", "r²SCAN single point, 2 runs (28 atoms): 10 s (24 k-points) and 45 s (81 k-points) on 4 vCPUs.", "Together these used 8.7 vCPU-hours.", "Its runs, timed or not, include those on the perfect crystal, but not any shared ones behind its element's energy."]}}